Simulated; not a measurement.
{"film": "WSi2", "face": "tetragonal WSi₂(112)", "precursor": "WO2Cl2", "co_reactants": ["SiH3Cl"], "about": "A calculated cycle of thermal atomic layer deposition (ALD), in growth on one face of the film itself, so it says nothing of nucleation on another material. Its values are calculated, and use a measurement only where they say so. The precursor and the process may never have been tried, and volatility wasn't calculated. * marks an adsorbed species, (g) a gas and (s) a solid. Formulas show which atoms are joined, and no multiple bonds.", "caveat": "In rev-vdW-DF2's tests of this slab with Cl, CO and an adatom, a finer k-mesh than the energies' moved an energy of adsorption by up to 0.005 eV (0.3%), a wider cell (where the site was the same) by 0.04 eV (2.4%), and more held layers by 0.09 eV (5.5%), where the percentages are of those energies' mean size. Its outer atoms shift off their symmetric places, in patterns that lie within 0.02 eV a cell of one another. The film is taken to be this form of the crystal, though it may grow in another, or be amorphous.", "series": ["Thermal ALD on tetragonal WSi₂(112) with SiH3Cl, in which the metal's precursor changes", "Thermal ALD on tetragonal WSi₂(112) from WO2Cl2, in which the co-reactant changes", "Thermal ALD from WO2Cl2 and SiH3Cl, in which the film or its face changes"], "conditions": "WO2Cl2 at 10 Pa for 2 s, then SiH3Cl at 100 Pa for 10 s, each followed by 5 s in vacuum.", "method": {"slab": "The slab was cut from the crystal at rev-vdW-DF2's lattice (a = 3.226, c = 7.858 Å), and is 8.4 Å thick, with its lowest 57% of atoms held and Si outermost. In rev-vdW-DF2 it had the lowest surface energy of 19 endings of 9 low-index faces that aren't polar, each in its smallest cell, at chemical potentials midway between those of the film's equilibria with its two neighbouring solids.", "dft": "Plane-wave PAW DFT in our DFT code. Each adsorbed fragment and each step was calculated alone on a slab about 11 to 14 Å wide. Learned potentials proposed poses and paths, and rev-vdW-DF2 gave the structures and the adsorbates' harmonic vibrations. r²SCAN+rVV10, optB88-vdW and RPBE are single points on those. optB88-vdW is close kin to rev-vdW-DF2, so their agreement shows little. RPBE has no dispersion, and can leave a molecule unbound on those structures, which acts as a false barrier to its landing, so its kinetics means little for bulky precursors.", "network": "The steps were listed by rule: the loss of each ligand, the scissions of small fragments, chosen transfers of H and of ligands, and the ways to volatile products. A step outside that list may be faster. A metal complex or silane that any of our cycles doses is taken only in the pose in which it lands, even where a step makes it on the face. Some have a form that is lower by 0.2 to about 2 eV, so such a step can be far too slow.", "rates": "Harmonic transition-state theory, on the adsorbates' own modes less a saddle's lowest, with those under 50 cm⁻¹ raised to that, and ideal gases with their full entropy. There's no tunnelling, and equivalent paths count once. Diffusion and a molecule's landing in its adsorbed state are assumed to have no barrier. An atom joins or leaves a solid, with no barrier, as a bare adatom. On a flat face a lone one usually lies well above the solid, so the last ligand may leave more easily at a real step or island. A metal atom can also do so with one of the face's O, as at a kink, and in a further run with one halogen. Either can give etching, which may or may not be real. Where DFT's layers of a compound film's own elements, or of Al or Zn, gather into islands, atoms also pass straight between those and the solids, which can speed etching as well as growth, though a step's values are a lone adatom's. Other atoms first have to leave theirs.", "simulation": "Our own mean-field rate equations, with 15 sites a nm² and nothing fitted to measurements, ran from the clean face for up to 100 cycles. Residues can go on building up for thousands, so even a growth that isn't marked as still changing may later fall, or stop. By-products never return, one with a metal, Si or B but no C or H leaves no faster than its vapour pressure in that functional allows (where it isn't also a reactant, and the calculated solids and 100 Pa of O2 can make it up; RPBE's is often many powers of ten above the others', and can give false etching), and the face keeps its structure. In a cycle, residues stay on top and block the face, and a solid that their chemical potentials favour is only noted. The precursor was also run by itself, on the steps that all its cycles on this face share, and once more with its metal's carbides, nitrides, oxides and phosphides free to grow and one atomic layer of the film within reach. Any carbon of its own can also become graphite, with no barrier, in a third such run, and in no other. In those three its own O, and its N except on a nitride, are crowded as its other fragments are. No other solid has a surface of its own, so the model can miss the growth of an oxide that ends a real window. The cycles ended sooner only where they repeated exactly, or were very slow to integrate. Any others are marked as still changing if their deposit varied by over 5% plus 0.005 atoms a nm² in the last 30, unless they swing. A swing's mean can depend on the time steps. The metal and each calculated compound of the film's two elements can grow, with no barrier to nucleation or to mixing, though a bare metal atom reaches a compound only through its pure solid, and one atomic layer of the earlier film can react in each cycle, or in the whole of a reactant's run by itself. Many windows rest on that depth. Si or B that nothing takes up stays adsorbed, so its dose limits itself by assumption. Bare foreign adatoms that are under 1e-20 a site name no solid, unless the face also holds islands of them, or bare carbon chains.", "crowding": "A fragment's binding weakens as in DFT's layers of it, or of one with the same two or more atoms other than H, and steeply beyond the densest, which a small cell can make too sharp for a large ligand. Any other, and NH3, is raised by the layer's spreading pressure times its van der Waals footprint, and if it's volatile by at most its binding. Any attraction in DFT's layers is left out, unless single atoms gather into islands. A gas with a calculated vapour pressure counts as volatile above 1e-4 Pa, a sharp switch that can itself start or stop the growth. Only this cycle's own layers lend their curves, so another cycle on this face may crowd the same fragment differently. A molecule that may lie on top of the layer takes almost no room, so one that evaporates slowly can pile up past a layer. A metal complex's saddle is raised as its reactants are, and any other by the mean of its two sides. There are no hydrogen bonds between unlike species, so NH3 and H2O are hindered too much. In 5678 of our rev-vdW-DF2 calculations of a fragment or a saddle in a layer of another, made after this rule was chosen, the mean rise was 0.52 eV, and 0.80 eV by this rule, whose mean error was 0.50 eV (77% of the rises' mean size). 40% of those layers were of O, CO, Cl or F, and 75% on pure metals. A full layer can jam, since a step's products need their whole size in it, which can give a false lack of growth. Growth can be very sensitive to those sizes: making one residue 7% smaller cut one cycle's a hundredfold, and giving fragments that differ only in H their own sizes, in place of one, moved some onsets by over 200 K, in several functionals alike. The model also assumes that H crowds only H, that bare metal atoms crowd only each other, that a co-reactant's own O, N, halogen, Si, B, Al or Zn species crowd only each other (but for O beside a halide or oxide precursor), and that all the rest crowd each other. In DFT's layers those groups do crowd each other. The assumption stands in for a real layer's defects and for reactions on top of it, so the groups' amounts can add up to more than a real face holds. One further run has a single group."}, "checks_against_measurements": ["This model missed our pass mark against published processes (70% of each outcome right, and temperatures within 50 K, better than guessing their median and 75% in order). So did an earlier version, whose cases guided its changes. It ran at its own doses, on flat faces, and is fitted to no case, but wasn't built blind to any. Growth counted, self-limited or not, at any temperature that the paper tried, unless one foreign solid stayed favoured. The figures are rev-vdW-DF2's. Its new cases are too few for a pass. Of 6 processes that grew the metal, it grew it in 3, but all of those are just old cases with one more dose. In 6 that grew an oxide or a nitride, it grew no metal, but nothing else either. For 7 precursors, its temperatures of decomposition were a mean 219 K from the published ones (42% of the absolute temperature; +162 K with its sign), or 120 K (23%; +40 K) if their carbon can become graphite, against 85 K for guessing their median. Many of the published ones are only upper bounds, and one is disputed. On the old cases, which are no test of the changes, it grew the metal in 19 of the 24 that did (RPBE in 4, and rev-vdW-DF2 in 2 if every adsorbate crowds every other), and wrongly in 3 of the 11 that didn't. It was off by 78 K (16%; +58 K) in 18 lowest reported temperatures of growth, against 47 K for guessing, and by 267 K (50%; +255 K) in 8 of decomposition, or 126 K (24%; +37 K) with graphite, against 86 K. Temperatures outside 50 to 650 °C count as those ends, and without graphite 9 of the 15 precursors didn't decompose below 650 °C. Most of the processes that grew the metal burn the ligands of Ru, Rh or Ir, and none confirms the model's growth from a chloride, or of a silicide or an aluminide.", "Against the tabulated enthalpies of 26 whole reactions of 12 precursors (halides, carbonyls and RuO₄), for each molecule of precursor, the mean absolute error was 1.57 eV (47% of the mean size) in rev-vdW-DF2, 1.59 (47%) in r²SCAN+rVV10, 1.94 (57%) in optB88-vdW and 1.76 (52%) in RPBE. Every one was too far uphill in every method, so the methods' spread doesn't show this error. VASP repeated three of them in all but RPBE, and was a further 0.05 to 0.36 eV uphill (2% to 13% of the error). In rev-vdW-DF2, 93 differences between them of over 0.3 eV (5.1 on average) were 15% off, and 95% had the right sign. So rev-vdW-DF2 missed our pass mark (0.5 eV and 15%). For 3 that burn two precursors' ligands, the mean absolute error was 5.53 eV (8.9% of the mean size) in rev-vdW-DF2, 4.46 (7.1%) in r²SCAN+rVV10, 5.67 (9.1%) in optB88-vdW and 4.88 (7.8%) in RPBE. So rev-vdW-DF2 missed our pass mark (the same).", "Against 15 barriers of small molecules on Ru, Rh, Ir and NiAl, derived from measurements (three are those of functionals that match molecular beams, one of them RPBE), the mean absolute error was 0.41 eV (46% of the mean size) in rev-vdW-DF2, 0.50 (55%) in r²SCAN+rVV10, 0.35 (39%) in optB88-vdW and 0.16 (18%) in RPBE. On average rev-vdW-DF2 put the 7 from the gas 0.56 eV (77%) too low, the 5 splittings on the surface 0.29 eV (31%) too low and the 3 recombinations 0.28 eV (22%) too high. In rev-vdW-DF2, 29 differences between them of over 0.2 eV (0.87 on average) were 58% off, and 86% had the right sign. So rev-vdW-DF2 missed our pass mark (0.2 eV and 25%, with differences under 50% off and 85% right in sign). RPBE met it. Trends between faces are barely tested. No measured case had a halogen, a precursor or a large ligand, or was on Mo or a silicide.", "Against 9 binding energies of H, O and small molecules on Ru, Rh and Ir, derived from measurements, the mean absolute error was 0.33 eV (29% of the mean size) in rev-vdW-DF2, 0.49 (43%) in r²SCAN+rVV10, 0.33 (29%) in optB88-vdW and 0.29 (25%) in RPBE. In rev-vdW-DF2, all of them were too strong. RPBE's error is mostly that of NH₃ and two alkanes, which it binds too weakly or not at all. In rev-vdW-DF2, 7 differences between them of over 0.2 eV (0.61 on average) were 25% off, and 100% had the right sign. So rev-vdW-DF2 missed our pass mark (0.2 eV and 25%, with differences under 50% off and 85% right in sign). Trends between faces are barely tested. No measured case had a halogen, a precursor or a large ligand, or was on Mo or a compound."], "this_network": {"fragments": 48, "steps": {"with a saddle": 69, "with no saddle on their lowest proposed path": 4, "with an estimated top": 1, "dropped, since a fragment of theirs falls apart by itself": 2}, "layers": 9}, "how_steps_are_given": "Each functional's list is the reaction energy and the barrier (electronic, in eV), and log10 of the rate constant per second at 200, 300 and 400 °C. All are for the bare face, and count from reactants that lie apart, so crowding changes them. A rate is the constant times each reactant's coverage, and a landing's is for one site at its dose's pressure. The bonds and the prefactor are rev-vdW-DF2's, and the prefactor goes with the electronic barrier at 300 °C. The lists of fastest steps rank only scissions, chosen transfers and desorption, and not additions or most other reverse steps, which may be faster.", "cycle": {"simulation": "rev-vdW-DF2's at 575 °C", "outcome": "self-limited growth, with solid SiO2 favoured", "its last cycle's balance for each W atom, to two figures, without traces but with side reactions, which an endless supply of gas can make huge": "WO2Cl2(g) + 8.6 SiH3Cl(g) → WSi2(s) + 4.6 SiCl2(g) + 2 SiO(g) + 12 H2(g) + 1.4 HCl(g)", "route": "One closed route along that cycle's net flows, for one unit of WSi2. Others run beside it, so its net reaction needn't be the balance.", "net": {"reaction": "WO2Cl2(g) + 10 SiH3Cl(g) → WSi2(s) + 6 SiCl2(g) + 2 SiO(g) + 15 H2(g)", "electronic energy, and free energy at 200, 300 and 400 °C with each gas at 1 bar, in eV": {"rev-vdW-DF2": [8.41, 0.64, -0.8, -2.25], "r²SCAN+rVV10": [11.13, 3.36, 1.92, 0.46], "optB88-vdW": [9.03, 1.26, -0.18, -1.64], "RPBE": [9.11, 1.34, -0.1, -1.56]}, "agreement": "The functionals disagree on the sign at 300 °C, where they differ by up to 2.72 eV, or 363% of its mean size.", "by_other_methods": {"about": "Enthalpy at 298 K, partly from measurement. The gases and the solid's free atoms are in each method, in Gaussians, with rev-vdW-DF2's vibrations. The atoms condense by their elements' measured enthalpies of sublimation (CRC Handbook, 2000), and a compound forms from its elements in rev-vdW-DF2. It has no spin–orbit coupling, whose lowering of a heavy atom would put deposition further downhill. No rate or simulation uses it. Against the tabulated enthalpies of 12 reductions of gaseous halides and oxides by H₂, the mean absolute error was 0.46 eV (20% of the mean size) in ωB97M-V, 0.55 (23%) in ωB97M(2) and 0.35 (15%) in CCSD(T). So ωB97M-V missed our pass mark (0.5 eV and 15%). On the 26 reactions by which the slabs' methods were checked, the mean absolute error was 0.72 eV (21% of the mean size) in ωB97M-V, 0.85 (25%) in ωB97M(2) and 0.32 (9.4%) in CCSD(T). On the 3 that burn ligands, the mean absolute error was 1.68 eV (2.7% of the mean size) in ωB97M-V, 1.68 (2.7%) in ωB97M(2) and 0.32 (2.1%) in CCSD(T) (on the 1 that gave a value). No scored case had Rh or Ir.", "enthalpy_at_25_°C_eV": {"CCSD(T)": 8.75, "ωB97M-V": 7.8, "ωB97M(2)": 9.15}}}, "doses": [{"dose": "WO2Cl2", "sum": "WO2Cl2(g) + 3 Si* → WSi2(s) + SiCl2(g) + 2 O*", "steps": [{"step": "WO2Cl2(g) → WO2Cl2*", "rev-vdW-DF2": [-2.94, 0.0, 3.7, 3.6, 3.6], "r²SCAN+rVV10": [-3.32, 0.0, 3.7, 3.6, 3.6], "optB88-vdW": [-2.98, 0.0, 3.7, 3.6, 3.6], "RPBE": [-1.45, 0.0, 3.7, 3.6, 3.6]}, {"step": "WO2Cl2* + Si* → WO2Cl* + SiCl*", "rev-vdW-DF2": [-0.27, 0.75, 4.9, 6.3, 7.3], "r²SCAN+rVV10": [-0.47, 0.77, 4.7, 6.1, 7.1], "optB88-vdW": [-0.26, 0.77, 4.8, 6.2, 7.2], "RPBE": [-0.48, 0.7, 5.4, 6.7, 7.6], "bonds_at_the_saddle": "W–Cl 2.54 Å, Cl–Si 2.62 Å", "log10_prefactor": 12.9}, {"step": "WO2Cl* → WO2* + Cl*", "rev-vdW-DF2": [-0.09, 0.35, 8.5, 9.1, 9.6], "r²SCAN+rVV10": [-0.09, 0.41, 7.8, 8.6, 9.1], "optB88-vdW": [-0.08, 0.27, 9.3, 9.8, 10.1], "RPBE": [-0.17, 0.43, 7.6, 8.4, 9.0], "bonds_at_the_saddle": "W–Cl 2.66 Å", "log10_prefactor": 12.2}, {"step": "WO2* → WO* + O*", "rev-vdW-DF2": [0.23, 1.4, -1.3, 1.3, 3.2], "r²SCAN+rVV10": [0.24, 1.59, -3.3, -0.4, 1.7], "optB88-vdW": [0.2, 1.37, -1.0, 1.6, 3.3], "RPBE": [0.11, 1.36, -0.9, 1.6, 3.4], "bonds_at_the_saddle": "W–O 2.54 Å", "log10_prefactor": 13.6}, {"step": "SiCl* + Cl* → SiCl2*", "rev-vdW-DF2": [0.26, 0.55, 6.5, 7.6, 8.3], "r²SCAN+rVV10": [0.29, 0.65, 5.5, 6.7, 7.5], "optB88-vdW": [0.25, 0.57, 6.3, 7.4, 8.1], "RPBE": [0.37, 0.7, 5.0, 6.3, 7.2], "bonds_at_the_saddle": "Cl–Si 2.30 Å", "log10_prefactor": 12.4}, {"step": "SiCl2* → SiCl2(g)", "rev-vdW-DF2": [2.21, 2.21, -5.4, -1.5, 1.2], "r²SCAN+rVV10": [2.61, 2.61, -9.7, -5.1, -1.8], "optB88-vdW": [2.17, 2.17, -5.0, -1.2, 1.4], "RPBE": [1.48, 1.48, 2.4, 4.9, 6.7], "log10_prefactor": 17.9}, {"step": "WO* → W(s) + O*, as at a kink, with no saddle by assumption", "reaction_energy_eV": {"rev-vdW-DF2": -0.54, "r²SCAN+rVV10": -0.7, "optB88-vdW": -0.56, "RPBE": -0.1}}, {"step": "1/2 W(s) + Si* → 1/2 WSi2(s)", "times": "2", "reaction_energy_eV": {"rev-vdW-DF2": -0.52, "r²SCAN+rVV10": -0.62, "optB88-vdW": -0.48, "RPBE": -0.51}}]}, {"dose": "SiH3Cl", "sum": "10 SiH3Cl(g) + 2 O* → 5 SiCl2(g) + 2 SiO(g) + 15 H2(g) + 3 Si*", "steps": [{"step": "SiH3Cl(g) → SiH3Cl*", "times": "10", "rev-vdW-DF2": [-0.34, 0.0, 5.0, 5.0, 4.9], "r²SCAN+rVV10": [-0.35, 0.0, 5.0, 5.0, 4.9], "optB88-vdW": [-0.39, 0.0, 5.0, 5.0, 4.9], "RPBE": [0.14, 0.14, 1.0, 1.5, 1.9]}, {"step": "SiH3Cl* → SiH2Cl* + H*", "times": "10", "rev-vdW-DF2": [-1.18, 0.29, 9.0, 9.4, 9.6], "r²SCAN+rVV10": [-1.35, 0.32, 8.6, 9.1, 9.4], "optB88-vdW": [-1.16, 0.38, 8.1, 8.6, 9.0], "RPBE": [-1.19, 0.31, 8.8, 9.2, 9.5], "bonds_at_the_saddle": "Si–H 1.56 Å", "log10_prefactor": 11.9}, {"step": "SiH2Cl* → SiHCl* + H*", "times": "10", "rev-vdW-DF2": [-0.41, 0.5, 7.1, 7.9, 8.5], "r²SCAN+rVV10": [-0.52, 0.57, 6.4, 7.3, 8.0], "optB88-vdW": [-0.33, 0.57, 6.4, 7.4, 8.0], "RPBE": [-0.25, 0.59, 6.1, 7.1, 7.8], "bonds_at_the_saddle": "Si–H 1.62 Å", "log10_prefactor": 12.3}, {"step": "SiHCl* → SiCl* + H*", "times": "10", "rev-vdW-DF2": [-0.16, 0.59, 6.9, 7.9, 8.6], "r²SCAN+rVV10": [-0.2, 0.67, 6.1, 7.2, 8.1], "optB88-vdW": [-0.15, 0.64, 6.4, 7.5, 8.3], "RPBE": [-0.23, 0.61, 6.7, 7.8, 8.5], "bonds_at_the_saddle": "Si–H 2.00 Å", "log10_prefactor": 13.1}, {"step": "SiCl* → Cl* + Si*", "times": "5", "rev-vdW-DF2": [-0.58, 0.32, 9.2, 9.8, 10.2], "r²SCAN+rVV10": [-0.56, 0.39, 8.5, 9.2, 9.7], "optB88-vdW": [-0.51, 0.35, 9.0, 9.6, 10.0], "RPBE": [-0.59, 0.38, 8.6, 9.3, 9.8], "bonds_at_the_saddle": "Si–Cl 2.27 Å", "log10_prefactor": 12.6}, {"step": "SiCl* + Cl* → SiCl2*", "times": "5", "values": "as above"}, {"step": "SiCl2* → SiCl2(g)", "times": "5", "values": "as above"}, {"step": "Si* + O* → SiO*", "times": "2", "rev-vdW-DF2": [-0.03, 0.36, 9.0, 9.6, 10.1], "r²SCAN+rVV10": [0.07, 0.41, 8.4, 9.2, 9.7], "optB88-vdW": [-0.04, 0.38, 8.8, 9.5, 10.0], "RPBE": [-0.12, 0.35, 9.1, 9.7, 10.2], "bonds_at_the_saddle": "O–Si 2.49 Å", "log10_prefactor": 12.8}, {"step": "SiO* → SiO(g)", "times": "2", "rev-vdW-DF2": [2.45, 2.45, -9.0, -4.6, -1.5], "r²SCAN+rVV10": [2.81, 2.81, -12.9, -7.8, -4.3], "optB88-vdW": [2.32, 2.32, -7.6, -3.5, -0.6], "RPBE": [1.97, 1.97, -3.9, -0.4, 2.0], "log10_prefactor": 16.9}, {"step": "2 H* → H2*", "times": "15", "rev-vdW-DF2": [1.08, 1.73, -4.5, -1.4, 0.8], "r²SCAN+rVV10": [1.31, 1.92, -6.5, -3.0, -0.6], "optB88-vdW": [1.08, 1.8, -5.2, -2.0, 0.3], "RPBE": [1.06, 1.8, -5.1, -1.9, 0.3], "bonds_at_the_saddle": "H–H 0.95 Å", "log10_prefactor": 13.8}, {"step": "H2* → H2(g)", "times": "15", "rev-vdW-DF2": [0.06, 0.06, 11.3, 11.2, 11.2], "r²SCAN+rVV10": [0.06, 0.06, 11.4, 11.3, 11.2], "optB88-vdW": [0.08, 0.08, 11.1, 11.1, 11.1], "RPBE": [-0.02, 0.0, 12.2, 12.0, 11.8], "log10_prefactor": 11.8}]}]}, "competing_reactions": {"fastest_steps_of_each_reactant_and_ligand": {"WO2Cl2*": [{"step": "WO2Cl2* + Si* → WO2Cl* + SiCl*", "values": "as above"}, {"step": "WO2Cl2* → WO2Cl* + Cl*", "rev-vdW-DF2": [-0.85, 4.9, 6.3, 7.3], "r²SCAN+rVV10": [-1.03, 0.78, 4.6, 6.1, 7.1], "optB88-vdW": [-0.77, 0.74, 5.0, 6.4, 7.4], "RPBE": [-1.07, 0.47, 7.9, 8.8, 9.4], "bonds_at_the_saddle": "W–Cl 4.03 Å", "log10_prefactor": 13.0}, {"step": "WO2Cl2* → WOCl2* + O*", "rev-vdW-DF2": [0.21, 1.09, 1.3, 3.3, 4.8], "r²SCAN+rVV10": [-0.05, 1.17, 0.5, 2.7, 4.2], "optB88-vdW": [0.29, 1.03, 2.0, 3.9, 5.2], "RPBE": [0.36, 1.17, 0.4, 2.6, 4.1], "bonds_at_the_saddle": "W–O 3.08 Å", "log10_prefactor": 12.9}, {"step": "WO2Cl2* → WO2Cl2(g)", "rev-vdW-DF2": [2.94, 2.94, -12.4, -7.1, -3.4], "r²SCAN+rVV10": [3.32, 3.32, -16.5, -10.5, -6.3], "optB88-vdW": [2.98, 2.98, -12.8, -7.4, -3.7], "RPBE": [1.45, 1.45, 3.5, 6.0, 7.7], "log10_prefactor": 18.8}], "SiH3Cl*": [{"step": "SiH3Cl* → SiH3Cl(g)", "rev-vdW-DF2": [0.34, 0.34, 11.9, 12.3, 12.6], "r²SCAN+rVV10": [0.35, 0.35, 11.8, 12.2, 12.5], "optB88-vdW": [0.39, 0.39, 11.3, 11.8, 12.1], "RPBE": [-0.14, 0.0, 13.0, 13.1, 13.1], "log10_prefactor": 15.2}, {"step": "SiH3Cl* → SiH2Cl* + H*", "values": "as above"}, {"step": "SiH3Cl* → SiH3* + Cl*", "rev-vdW-DF2": [-1.28, 0.27, 8.7, 9.1, 9.4], "r²SCAN+rVV10": [-1.43, 0.32, 8.1, 8.7, 9.0], "optB88-vdW": [-1.26, 0.34, 7.9, 8.5, 8.9], "RPBE": [-1.3, 0.45, 6.7, 7.5, 8.0], "bonds_at_the_saddle": "Si–Cl 2.26 Å", "log10_prefactor": 11.5}]}, "the_precursor_alone": {"about": "One dose and purge of the precursor on the clean face at 400 °C, in rev-vdW-DF2's simulation.", "gases_given_off_less_taken_up_per_nm2": {"WO2Cl2(g)": -7.1, "SiCl2(g)": 7.1, "SiCl4(g)": 0.0069}, "left_on_each_nm2": {"O*": 14, "SiO*": 0.38}, "one_of_its_routes": "1/2 WSi2(s) + WO2Cl2(g) → 3/2 W(s) + SiCl2(g) + 2 O*", "steps": [{"step": "WO2Cl2(g) → WO2Cl2*", "values": "as above"}, {"step": "WO2Cl2* → WO2Cl* + Cl*", "values": "as above"}, {"step": "WO2Cl* → WOCl* + O*", "rev-vdW-DF2": [0.05, 1.12, 1.0, 3.1, 4.5], "r²SCAN+rVV10": [-0.05, 1.34, -1.3, 1.2, 2.9], "optB88-vdW": [0.03, 1.1, 1.2, 3.3, 4.7], "RPBE": [0.09, 1.24, -0.3, 2.0, 3.6], "bonds_at_the_saddle": "W–O 2.33 Å", "log10_prefactor": 12.9}, {"step": "WOCl* → WO* + Cl*", "rev-vdW-DF2": [0.09, 0.54, 6.5, 7.5, 8.2], "r²SCAN+rVV10": [0.19, 0.59, 6.0, 7.1, 7.9], "optB88-vdW": [0.1, 0.56, 6.4, 7.4, 8.1], "RPBE": [-0.16, 0.54, 6.6, 7.6, 8.3], "bonds_at_the_saddle": "W–Cl 3.04 Å", "log10_prefactor": 12.3}, {"step": "WO* → W(s) + O*, as at a kink, with no saddle by assumption", "values": "as above"}, {"step": "1/2 WSi2(s) → 1/2 W(s) + Si*", "reaction_energy_eV": {"rev-vdW-DF2": 0.52, "r²SCAN+rVV10": 0.62, "optB88-vdW": 0.48, "RPBE": 0.51}}, {"step": "Cl* + Si* → SiCl*", "rev-vdW-DF2": [0.58, 0.9, 2.6, 4.3, 5.5], "r²SCAN+rVV10": [0.56, 0.95, 2.1, 3.9, 5.1], "optB88-vdW": [0.51, 0.86, 3.1, 4.7, 5.8], "RPBE": [0.59, 0.98, 1.8, 3.6, 4.9], "bonds_at_the_saddle": "Si–Cl 2.27 Å", "log10_prefactor": 12.2}, {"step": "SiCl* + Cl* → SiCl2*", "values": "as above"}, {"step": "SiCl2* → SiCl2(g)", "values": "as above"}]}, "by_thermodynamics": {"about": "Each reactant's most favourable overall reaction by itself or with the film, whatever its rate, among the calculated solids and this network's gases, by rev-vdW-DF2's free energy at 300 °C.", "WO2Cl2": {"reaction": "3/4 WSi2(s) + WO2Cl2(g) → SiO2(s) + 7/4 W(s) + 1/2 SiCl4(g)", "electronic energy, and free energy at 200, 300 and 400 °C with each gas at 1 bar, in eV": {"rev-vdW-DF2": [-3.83, -3.12, -2.98, -2.85], "r²SCAN+rVV10": [-4.46, -3.75, -3.62, -3.48], "optB88-vdW": [-4.1, -3.38, -3.25, -3.11], "RPBE": [-2.79, -2.08, -1.95, -1.81]}, "agreement": "The functionals agree on the sign at 300 °C, where they differ by up to 1.67 eV, or 57% of its mean size."}, "SiH3Cl": {"reaction": "SiH3Cl(g) → 3/4 Si(s) + 1/4 SiCl4(g) + 3/2 H2(g)", "electronic energy, and free energy at 200, 300 and 400 °C with each gas at 1 bar, in eV": {"rev-vdW-DF2": [-0.21, -0.53, -0.59, -0.65], "r²SCAN+rVV10": [-0.18, -0.5, -0.56, -0.62], "optB88-vdW": [-0.17, -0.5, -0.56, -0.62], "RPBE": [-0.01, -0.33, -0.39, -0.45]}, "agreement": "The functionals agree on the sign at 300 °C, where they differ by up to 0.20 eV, or 38% of its mean size."}}, "decomposition_in_the_gas": {"method": "Single points in Gaussian bases in our DFT code, on PBE0-D3(BJ) structures, for the single steps that a search with the learned potential OrbMol-v2 found likeliest. Saddles have transition-state theory's rates, and bonds that break without one a ceiling, from rejoining at every collision. The rates are for 10 Pa of the vapour in 100 Pa of N2, and are forward ones alone, so less is lost where the products rejoin. Surfaces, chains and routes of several steps aren't counted, and can be far faster. Against 5 measured rates of silanes' and aluminium alkyls' eliminations at high pressure, the rates were off by a mean factor of 18.1 in ωB97M-V, 19.8 in PBE0-D3(BJ) and 86.0 in r²SCAN-D4. As free-energy barriers, in ωB97M-V, 8 differences between them of over 0.2 eV (0.68 on average) were 29% off, and 100% had the right sign. So ωB97M-V missed our pass mark (tenfold, with differences under 50% off and 85% right in sign). No transition metal's rate was checked, nor the slowing at low pressure. These rates aren't in the simulation.", "WO2Cl2": {"fastest_at_400_°C": "WO2Cl2 → WO2Cl + Cl", "log10 of a ceiling on the calculated channels' forward rate per second at 200, 300 and 400 °C": {"ωB97M-V": [-31.6, -23.5, -17.9], "PBE0-D3(BJ)": [-32.3, -24.1, -18.4], "r²SCAN-D4": [-33.5, -25.1, -19.2], "ωB97M(2)": [-32.5, -24.3, -18.6], "CCSD(T)": [-31.6, -23.5, -17.9]}}, "SiH3Cl": {"fastest_at_400_°C": "SiH3Cl → SiHCl + H2", "log10 of the calculated channels' forward rate per second at 200, 300 and 400 °C": {"ωB97M-V": [-16.1, -11.2, -7.7], "PBE0-D3(BJ)": [-14.9, -10.2, -6.9], "r²SCAN-D4": [-14.4, -9.8, -6.6], "ωB97M(2)": [-17.2, -12.1, -8.5], "CCSD(T)": [-16.5, -11.5, -8.0]}}}}, "simulated_growth": {"about": "Simulated every 25 °C. Growth is the metal's atoms a nm² in the last cycle, and counts from 0.15. It's unlimited, as in chemical vapour deposition, if it's over 30 or if a dose of the precursor by itself still deposits over a quarter as much after 200 to 1,900 s of it, on the shared steps, which lack any traps or routes that this cycle's add. That deposit may then still be changing, by tenfold or more. What one reactant deposits otherwise is named at about that share, and etching is a net loss of the metal. Such rates assume an endless supply of gas. Self-limited growth needn't be saturated, since the cycle may clear the residues that stop a reactant by itself. A window is where growth is self-limited, the metal's share of the deposit is within 9 at.% of the film's, the precursor doesn't go on depositing with its residues, and no foreign solid is named. One is named only if it's favoured at the end of every dose (in unlimited growth, of the precursor's), among the elements and the incomplete set of compounds, nearly all binary, that were calculated. The face also has to hold over one atom a nm² of each of its foreign elements, even if only in whole ligands, so a solid may be favoured within a window too. Of several, the one that gains most for each of its atoms is named, though another may be more stable. Where the cycles swing, and no solid passes that test in all of them, one that passes it in over half of them is named. All four functionals put every checked deposition from a halide, a carbonyl or RuO4 too far uphill, by about half of its enthalpy's mean size, so a lack of growth, or etching, may be false even where they agree.", "doubt": "SiO leaves as fast as its vapour pressure in the model allows at 550 to 650 °C in rev-vdW-DF2; 550 to 650 °C in optB88-vdW; 425 to 500 °C in RPBE. That rate is an upper bound, and the pressure can be several powers of ten off, so any etching, onset or end of growth there is unsure. In rev-vdW-DF2 WO2Cl2's dose is over 10,000 times its vapour pressure at 50 °C, so it would probably just condense there. The model doesn't let it, so any growth there may be false. Near or below the simulated amounts of O* and Si*, DFT's layers rebuild the face or react, so their saturation is unsure, and a real face may go on reacting.", "rev-vdW-DF2": {"outcomes": {"50 to 550 °C": "no growth of WSi2, with solid SiO2 favoured", "575 to 650 °C": "self-limited growth, with solid SiO2 favoured"}, "°C": [100, 150, 200, 250, 300, 350, 400], "W in a cycle": [0, 0, 0, 0, 0, 0, 0], "Si in a cycle": [0.0059, 0.04, 0, 0, 0, 0, 0], "W from the precursor alone": [0, 0, 0, 0, 0, 0, 0], "still_changing_in_the_last_cycle": "125 and 175 °C", "earlier_cycles_that_did_grow_where_the_last_doesn't,_if_ten_or_more": {"200 °C": 13}, "at_400_°C_where_the_cycles_give_no_growth": {"left_on_each_nm2": {"Si*": 17, "O*": 16}, "most_limiting_step": "The face is still slowly filling with O, of which the doses remove less than they bring."}}, "r²SCAN+rVV10": {"outcomes": {"50 to 650 °C": "no growth of WSi2, with solid SiO2 favoured"}, "°C": [100, 150, 200, 250, 300, 350, 400], "W in a cycle": [0, 0, 0, 0, 0, 0, 0], "Si in a cycle": [0, 0.0065, 0.026, 0, 0, 0, 0], "W from the precursor alone": [0, 0, 0.022, 0, 0, 0, 0], "still_changing_in_the_last_cycle": "175 and 225 to 250 °C", "earlier_cycles_that_did_grow_where_the_last_doesn't,_if_ten_or_more": {"300 °C": 10}, "at_400_°C_where_the_cycles_give_no_growth": {"left_on_each_nm2": {"O*": 16, "SiO*": 5.0, "Si*": 2.5}}}, "optB88-vdW": {"outcomes": {"50 to 550 °C": "no growth of WSi2, with solid SiO2 favoured", "575 to 650 °C": "self-limited growth, with solid SiO2 favoured"}, "°C": [100, 150, 200, 250, 300, 350, 400], "W in a cycle": [0, 0, 0.011, 0, 0, 0, 0], "Si in a cycle": [0, 0.013, 0.023, 0, 0, 0, 0], "W from the precursor alone": [0, 0.016, 0, 0, 0, 0, 0], "still_changing_in_the_last_cycle": "75, 150 and 200 °C", "earlier_cycles_that_did_grow_where_the_last_doesn't,_if_ten_or_more": {"175 °C": 10, "225 °C": 11}, "where_the_layer_swings_from_cycle_to_cycle_so_that_the_last_ones'_mean_is_given": "625 °C", "at_400_°C_where_the_cycles_give_no_growth": {"left_on_each_nm2": {"Si*": 17, "O*": 15, "H*": 0.092}, "most_limiting_step": "The face is still slowly filling with O, of which the doses remove less than they bring."}}, "RPBE": {"outcomes": {"50 to 425 °C": "no growth of WSi2, with solid SiO2 favoured", "450 °C": "self-limited growth, off the film's composition, with solid SiO2 favoured", "475 to 575 °C": "self-limited growth, off the film's composition", "600 to 650 °C": "self-limited growth, off the film's composition; a dose converts or removes nearly all of the main solid within reach, so the amounts may depend on that assumed depth"}, "°C": [100, 150, 200, 250, 300, 350, 400], "W in a cycle": [0.007, 0.0057, 0, 0, 0.0066, 0.013, 0.025], "Si in a cycle": [0, -0.012, 0, 0.022, 0.013, 0.027, 0.051], "W from the precursor alone": [0, 0.011, 0, 0, 0, 0, 0], "still_changing_in_the_last_cycle": "150 and 300 to 400 °C", "earlier_cycles_that_did_grow_where_the_last_doesn't,_if_ten_or_more": {"175 °C": 12}, "at_400_°C_where_the_cycles_give_no_growth": {"left_on_each_nm2": {"O*": 12, "SiO*": 4.3, "Si*": 2.8, "H*": 0.3}, "most_limiting_step": "SiO* → SiO(g), in the dose and purge of SiH3Cl. Its barrier on the bare face is 1.97 eV. Made ten times faster both ways, it raises the growth a few cycles later from 0.02 to 0.094, the most of 8 tried that pile up no residue. Over the last 20 of 200 more cycles the mean growth is 0.21 with that haste, and 0.021 without. The gas's vapour pressure may be what limits it."}}, "rev-vdW-DF2, if every adsorbate crowds every other": {"50 to 525 °C": "no growth of WSi2, with solid SiO2 favoured", "550 to 600 °C": "no growth of WSi2", "625 to 650 °C": "self-limited growth, with solid SiO2 favoured"}, "rev-vdW-DF2, if a metal atom can join or leave the film with one halogen, as at a kink": {"50 to 550 °C": "no growth of WSi2, with solid SiO2 favoured", "575 to 650 °C": "self-limited growth, with solid SiO2 favoured"}}, "one_simulated_cycle": {"about": "Cycle 14 of rev-vdW-DF2's simulation at 575 °C, on each nm². Only the largest amounts are given.", "doses": [{"dose": "WO2Cl2", "gases_given_off_less_taken_up": {"WO2Cl2(g)": -0.24, "SiCl2(g)": 0.24, "SiO(g)": 0.15}, "left_after_its_purge": {"Si*": 16, "O*": 14, "SiO*": 0.058}, "change_in_solids": {"WSi2(s)": 0.24}}, {"dose": "SiH3Cl", "gases_given_off_less_taken_up": {"H2(g)": 2.9, "SiH3Cl(g)": -2.0, "SiCl2(g)": 0.86, "HCl(g)": 0.33, "SiO(g)": 0.32}, "left_after_its_purge": {"Si*": 17, "O*": 14}, "change_in_solids": {}}]}, "simulated_window_up_to_400_°C": {"rev-vdW-DF2": "none", "r²SCAN+rVV10": "none", "optB88-vdW": "none", "RPBE": "none", "agreement": "No functional has one.", "rev-vdW-DF2, if every adsorbate crowds every other": "none", "rev-vdW-DF2, if a metal atom can join or leave the film with one halogen, as at a kink": "none"}}